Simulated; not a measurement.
{"material": "Au(001) on Pt₂Si(112) (ThH₂ structure)", "family": "metal films on silicides and a germanide", "design": {"metal": "Au(001)", "substrate": "Pt2Si(112)"}, "interface": "Au(001) on Pt₂Si(112) (ThH₂ structure)", "metal_structure": "fcc", "model": "A clean film on a clean face, at 0 K. It is strained to a common cell with at least six of its atoms to a layer, and never to a smaller one or a multiple of that, even where the two lattices match, so it usually meets the face at many different sites. The work of adhesion is the work to part them, or twice the metal's surface energy if that is less. The contact angle follows from it by the Young–Dupré equation.", "method": "r²SCAN+rVV10 with PAW at 450 eV, in the DFT code. The learned potential PET-MAD searched for the face's reconstruction and the film's placing, and DFT relaxed the lowest that it found, with the ceramic's lower half held and the film's outer layers rigid. There is no dipole correction. Each material's crystal and surface energy, and an insulator's band edges, were calculated once beforehand, and aren't among this design's timed runs.", "check_against_measurements": {"summary": "No measurement of wetting was found for these crystals, so the values are unchecked. On insulating oxides and halides, the same method's changes were 0.73 J/m² off, against 0.84 for predicting none.", "properties": {}}, "caution": "Some of these results are doubtful; see the notes after them.", "work_of_adhesion_J_per_m2": 2.56, "work_to_part_J_per_m2": 2.56, "work_to_part_before_sides_relax_J_per_m2": 2.74, "work_to_part_by_PET_MAD_J_per_m2": 2.06, "contact_angle_degrees": 33, "metal_surface_energy_J_per_m2": 1.39, "ceramic_surface_energy_mean_of_both_faces_J_per_m2": 1.81, "first_layer_above_highest_ceramic_atom_angstrom": 2.2, "first_layer_to_nearest_ceramic_atom": {"Au–Si": {"least_angstrom": 2.49, "mean_angstrom": 3.08}, "Au–Pt": {"least_angstrom": 2.77, "mean_angstrom": 2.84}}, "in_the_top_angstrom_of_a_cell_of_the_bare_face": "1 Si and 2 Pt", "area_angstrom2": 67.9, "film_principal_strains": [0.0521, -0.0404], "angle_as_laid_between_film_shortest_in_plane_bond_and_face_shortest_repeat_degrees": 0.0, "k_mesh": [5, 2, 1], "crystals": ["Pt₂Si is indexed in I4/mmm, with a = 3.935 Å, c = 5.933 Å, as DFT relaxed it. It started from the Crystallography Open Database's entry 1539010, which PET-MAD relaxed first."], "structure_relaxed_by_PET_MAD": {"cell_angstrom": [[-5.564, 0.0, 0.0], [0.0, -12.201, 0.0], [0.0, 0.0, 27.657]], "elements": ["Si", "Si", "Si", "Pt", "Pt", "Pt", "Pt", "Pt", "Pt", "Si", "Si", "Si", "Pt", "Pt", "Pt", "Pt", "Pt", "Pt", "Si", "Si", "Si", "Pt", "Pt", "Pt", "Pt", "Pt", "Pt", "Pt", "Pt", "Pt", "Pt", "Pt", "Pt", "Si", "Si", "Si", "Pt", "Pt", "Pt", "Pt", "Pt", "Pt", "Si", "Si", "Si", "Au", "Au", "Au", "Au", "Au", "Au", "Au", "Au", "Au", "Au", "Au", "Au", "Au", "Au", "Au", "Au", "Au", "Au", "Au", "Au", "Au", "Au", "Au", "Au", "Au", "Au", "Au", "Au", "Au", "Au", "Au", "Au"], "positions_angstrom": [[-2.785, -5.712, 5.5], [-2.785, -1.645, 5.5], [-2.785, -9.779, 5.5], [-4.129, -7.745, 5.642], [-4.129, -3.678, 5.642], [-4.129, -11.812, 5.642], [-1.443, -7.745, 5.645], [-1.443, -3.678, 5.645], [-1.443, -11.812, 5.645], [-0.001, -7.744, 7.542], [-0.001, -3.677, 7.542], [-0.001, -11.811, 7.542], [-1.387, -5.711, 7.583], [-1.387, -1.644, 7.583], [-1.387, -9.778, 7.583], [-4.179, -5.71, 7.583], [-4.179, -1.644, 7.583], [-4.179, -9.777, 7.583], [-2.782, -5.71, 9.574], [-2.782, -1.643, 9.574], [-2.782, -9.777, 9.574], [-4.173, -7.743, 9.574], [-4.173, -3.676, 9.574], [-4.173, -11.81, 9.574], [-1.391, -7.743, 9.574], [-1.391, -3.676, 9.574], [-1.391, -11.81, 9.574], [-1.391, -5.691, 11.592], [-1.392, -1.641, 11.587], [-1.391, -9.792, 11.592], [-4.178, -5.692, 11.591], [-4.18, -1.643, 11.585], [-4.177, -9.794, 11.591], [-0.0, -7.741, 11.644], [-0.001, -3.671, 11.66], [-0.002, -11.811, 11.66], [-4.159, -7.74, 13.591], [-4.176, -3.679, 13.641], [-4.176, -11.805, 13.638], [-1.408, -7.741, 13.59], [-1.394, -3.678, 13.64], [-1.394, -11.806, 13.64], [-2.784, -5.734, 13.644], [-2.787, -1.642, 13.595], [-2.783, -9.747, 13.645], [-5.57, -10.76, 15.902], [-5.568, -7.744, 15.979], [-5.568, -4.722, 15.9], [-4.221, -13.838, 15.639], [-8.353, -10.751, 15.947], [-8.351, -7.743, 16.074], [-8.351, -4.732, 15.947], [-6.926, -13.84, 15.643], [-6.957, -12.34, 17.998], [-6.959, -9.301, 18.042], [-6.958, -6.181, 18.041], [-6.965, -3.142, 17.998], [-4.173, -12.339, 17.998], [-4.191, -9.301, 18.042], [-4.191, -6.181, 18.041], [-4.182, -3.14, 17.993], [-5.58, -10.788, 20.106], [-5.58, -7.738, 20.106], [-5.58, -4.688, 20.106], [-5.58, -13.838, 20.106], [-8.363, -10.788, 20.106], [-8.363, -7.738, 20.106], [-8.363, -4.688, 20.106], [-8.363, -13.838, 20.106], [-6.972, -12.313, 22.156], [-6.972, -9.263, 22.156], [-6.972, -6.213, 22.156], [-6.972, -3.163, 22.156], [-4.189, -12.313, 22.156], [-4.189, -9.263, 22.156], [-4.189, -6.213, 22.156], [-4.189, -3.163, 22.156]]}, "structure_relaxed_by_DFT": {"cell_angstrom": [[-5.564, 0.0, 0.0], [0.0, -12.201, 0.0], [0.0, 0.0, 27.657]], "elements": ["Si", "Si", "Si", "Pt", "Pt", "Pt", "Pt", "Pt", "Pt", "Si", "Si", "Si", "Pt", "Pt", "Pt", "Pt", "Pt", "Pt", "Si", "Si", "Si", "Pt", "Pt", "Pt", "Pt", "Pt", "Pt", "Pt", "Pt", "Pt", "Pt", "Pt", "Pt", "Si", "Si", "Si", "Pt", "Pt", "Pt", "Pt", "Pt", "Pt", "Si", "Si", "Si", "Au", "Au", "Au", "Au", "Au", "Au", "Au", "Au", "Au", "Au", "Au", "Au", "Au", "Au", "Au", "Au", "Au", "Au", "Au", "Au", "Au", "Au", "Au", "Au", "Au", "Au", "Au", "Au", "Au", "Au", "Au", "Au"], "positions_angstrom": [[-2.785, -5.712, 5.5], [-2.785, -1.645, 5.5], [-2.785, -9.779, 5.5], [-4.129, -7.745, 5.642], [-4.129, -3.678, 5.642], [-4.129, -11.812, 5.642], [-1.443, -7.745, 5.645], [-1.443, -3.678, 5.645], [-1.443, -11.812, 5.645], [-0.001, -7.744, 7.542], [-0.001, -3.677, 7.542], [-0.001, -11.811, 7.542], [-1.387, -5.711, 7.583], [-1.387, -1.644, 7.583], [-1.387, -9.778, 7.583], [-4.179, -5.71, 7.583], [-4.179, -1.644, 7.583], [-4.179, -9.777, 7.583], [-2.782, -5.71, 9.574], [-2.782, -1.643, 9.574], [-2.782, -9.777, 9.574], [-4.173, -7.743, 9.574], [-4.173, -3.676, 9.574], [-4.173, -11.81, 9.574], [-1.391, -7.743, 9.574], [-1.391, -3.676, 9.574], [-1.391, -11.81, 9.574], [-1.392, -5.696, 11.579], [-1.388, -1.644, 11.564], [-1.392, -9.794, 11.578], [-4.178, -5.696, 11.578], [-4.183, -1.644, 11.563], [-4.178, -9.794, 11.578], [-0.003, -7.745, 11.604], [-0.003, -3.678, 11.622], [-0.003, -11.812, 11.623], [-4.155, -7.747, 13.542], [-4.172, -3.671, 13.589], [-4.172, -11.822, 13.589], [-1.419, -7.747, 13.542], [-1.402, -3.671, 13.588], [-1.402, -11.822, 13.589], [-2.786, -5.737, 13.618], [-2.787, -1.646, 13.551], [-2.786, -9.756, 13.617], [-5.575, -10.768, 15.831], [-5.573, -7.74, 15.925], [-5.574, -4.712, 15.835], [-4.216, -13.846, 15.592], [-8.358, -10.78, 15.893], [-8.356, -7.741, 16.0], [-8.357, -4.706, 15.894], [-6.926, -13.846, 15.594], [-6.969, -12.337, 17.901], [-6.959, -9.303, 17.934], [-6.958, -6.181, 17.935], [-6.97, -3.146, 17.904], [-4.188, -12.338, 17.9], [-4.193, -9.303, 17.933], [-4.192, -6.181, 17.935], [-4.188, -3.146, 17.903], [-5.574, -10.79, 19.956], [-5.574, -7.74, 19.956], [-5.574, -4.69, 19.956], [-5.574, -13.84, 19.956], [-8.356, -10.79, 19.956], [-8.356, -7.74, 19.956], [-8.356, -4.69, 19.956], [-8.356, -13.84, 19.956], [-6.965, -12.315, 22.007], [-6.965, -9.265, 22.007], [-6.965, -6.215, 22.007], [-6.965, -3.164, 22.007], [-4.183, -12.315, 22.007], [-4.183, -9.265, 22.007], [-4.183, -6.215, 22.007], [-4.183, -3.164, 22.007]]}, "notes_on_the_results": {"warnings": ["The first layer's atoms have moved sideways against one another by 0.6 Å in rms, so that layer has turned or rearranged under the rest of the film, and the results are for that structure. In PET-MAD this placing takes 2.06 J/m² to part, against a median of 2.06 for all 16.", "Relaxed from where they part, the two sides would give 2.65 J/m². The work to part is less, since a side lies lower when it's relaxed as it was first made."]}, "run_times": ["search of a film's placings with PET-MAD (77 atoms): 67 s on 16 vCPUs (AMD EPYC).", "r²SCAN+rVV10 relaxation of a slab, 5 runs (32 to 77 atoms): 24 to 158 s each on 16 vCPUs (AMD EPYC, Intel Xeon)."]}